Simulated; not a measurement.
{"formula": "HfZrSn4", "space_group": "Amm2", "property": "electric field gradients and quadrupole couplings", "method": {"name": "r²SCAN", "program": "dft", "known_error": "In our tests on 74 crystals, 83 quadrupole couplings of various elements lay typically 10% from the measured ones, and within 25% four times in five, though small ones can be far off."}, "notes": ["The gradients are for atoms at rest. Vzz is the tensor's principal value of largest size. A coupling is the size of eQVzz/h, for the isotope's tabulated quadrupole moment Q (Stone, IAEA, INDC(NDS)-0833, 2021). A site's number counts its element's sites in the structure's order.", "Spin–orbit coupling is left out, which can move the gradients at and beside Hf and Sn. In our tests it moved some heavy elements' by next to nothing, and Bi's in Bi₂Se₃ by over half."], "caution": "Some of these results are doubtful; see the notes after them.", "structure": {"cell": {"a": 4.198, "b": 4.141, "c": 15.818}, "sites": [["Hf", "2a", 0, 0, 0], ["Zr", "2b", 0.5, 0, 0.2077], ["Sn", "2a", 0, 0, 0.3545], ["Sn", "2a", 0, 0, 0.6687], ["Sn", "2b", 0.5, 0, 0.5369], ["Sn", "2b", 0.5, 0, 0.8544]], "relaxed_in": "r²SCAN", "starting_structure": "a calculated one from the Open Quantum Materials Database"}, "values": {"sites": {"Hf": {"Vzz_1e21_V_per_m2": -2.56, "asymmetry": 0.27, "Vzz_axis": "along c", "isotope": "177Hf", "quadrupole_coupling_size_MHz": 208, "highest_NQR_line_MHz": 44.3}, "Zr": {"Vzz_1e21_V_per_m2": -0.39, "asymmetry": 0.9, "isotope": "91Zr", "quadrupole_coupling_size_MHz": 1.64, "highest_NQR_line_MHz": 0.442}, "Sn1": {"Vzz_1e21_V_per_m2": -12.5, "asymmetry": 0.12}, "Sn2": {"Vzz_1e21_V_per_m2": 22.5, "asymmetry": 0.25}, "Sn3": {"Vzz_1e21_V_per_m2": 23.6, "asymmetry": 0.26}, "Sn4": {"Vzz_1e21_V_per_m2": -12.5, "asymmetry": 0.08}}}, "ground_state": {"method": "r²SCAN", "program": "dft", "energy_above_hull_meV_per_atom": 37, "magnetic_order": "none"}, "notes_on_the_results": {"notes": ["At Zr, Sn1, Sn2, Sn3 and Sn4, a coarser mesh of k-points may change the gradient by up to a quarter, or by 0.04 × 10²¹ V/m² where it is small.", "Where the asymmetry is near 1, Vzz's sign and axis say little."]}, "run_times": {"this_property": ["r²SCAN single point with electric field gradients (6 atoms, 2,880 k-points): 30 s on 16 vCPUs (AMD EPYC).", "r²SCAN single point with electric field gradients (6 atoms, 1,350 k-points): 55 s on 4 vCPUs (AMD EPYC).", "Together these used 12 vCPU-minutes."]}}